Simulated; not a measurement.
{"formula": "SrMgAsH", "space_group": "P4/nmm", "property": "refractive index and optical absorption", "method": {"name": "r²SCAN by independent particles, moved to HSE06's gap, without excitons, local fields, phonons or spin–orbit coupling", "program": "dft", "known_error": "In our tests on 54 crystals with direct gaps over 1.2 eV, it missed the refractive index measured below the gap by 3% on average, while Abbe numbers were about a quarter too high, and absorption near the edge was often only half the measured."}, "notes": ["The onsets share the error of HSE06's gap. In our tests on 150 semiconductors to which it gave 1 to 4 eV, HSE06 missed the measured gap by 0.3 eV on average, and was up to about 1 eV too narrow in ionic ones.", "The remaining notes are on the crystal's structure and ground state.", "The gap in r²SCAN is typically 20 to 30% too narrow, by our tests."], "caution": "Some of these results are doubtful; see the notes after them.", "values": {"refractive_index_at_long_wavelengths": 2.6, "electronic_permittivity": 6.76, "refractive_index_at_589_nm": 2.89, "refractive_index_at_589_nm_by_polarisation": {"across c": 2.84, "along c": 2.97}, "birefringence_at_long_wavelengths": 0.042, "birefringence_at_589_nm": 0.127, "abbe_number": null, "onset_of_direct_absorption_at_1_per_μm_eV": 2.39, "onset_above_band_gap_eV": 0.51, "onset_of_direct_absorption_at_10_per_μm_eV": 3.31, "direct_absorption_at_589_nm_per_μm": 0.0093, "efficiency_of_an_ideal_solar_cell_0.5_μm_thick_by_direct_absorption_percent": 11.1}, "structure": {"origin_choice": 2, "cell": {"a": 4.278, "c": 9.008}, "sites": [["Sr", "2c", 0.25, 0.25, 0.3561], ["Mg", "2a", 0.75, 0.25, 0], ["As", "2c", 0.25, 0.25, 0.8237], ["H", "2b", 0.75, 0.25, 0.5]], "relaxed_in": "r²SCAN", "starting_structure": "a calculated one, made by putting other elements into a structure from the Materials Project or the Crystallography Open Database and relaxing it with the learned potential PET-OMat"}, "ground_state": {"method": "r²SCAN", "program": "dft", "energy_above_hull_meV_per_atom": 10, "magnetic_order": "none"}, "notes_on_the_results": {"notes": ["Every transition is moved up by 0.21 eV, which makes the least direct gap 2.08 eV, as in HSE06. The band gap in HSE06 is 1.89 eV, and without phonons nothing is absorbed between the two.", "The transition across r²SCAN's least direct gap, at Γ, is forbidden or nearly so: its Kane energy 2|p|²/m is under 0.01 eV. The first transition at that point whose mean Kane energy is 1 eV or more lies 1.11 eV higher.", "Direct absorption that is under 1 per μm, but can still matter in a thick piece, begins at the least direct gap of 2.08 eV.", "Some polarisation reaches 1 per μm at 2.33 eV, and at 2.85 eV all of them do, a spread of 0.52 eV. By axis, it is first reached at 2.85 eV across c and 2.33 eV along c.", "Up to 9 eV, the mean ε₂, smoothed by 0.1 eV, has peaks of 15 at 4.0 eV and 12 at 5.2 eV.", "Light of 589 nm lies above the direct gap, so the index there is the real part of a complex one, which we haven't tested and which can change fast with the wavelength. The mean index rises by 0.2700 from 656 to 486 nm, for an Abbe number of 7.0, which doesn't count, since the crystal absorbs at or near those wavelengths.", "Sunlight (AM1.5G) offers 17.3 mA/cm² above the band gap of 1.89 eV, of which a film 500 nm thick on a mirror, with no reflection at its front, absorbs 7.7 by direct transitions. With only the radiative loss of a perfect absorber with that gap, a film's efficiency would be 11.1%."]}, "run_times": {"this_property": ["HSE06 single point with band energies (8 atoms, 64 k-points, bands at 1 k-point): 13 s on 16 vCPUs (Intel Xeon).", "r²SCAN single point with independent-particle optics (8 atoms, 100 k-points, 50-point k-mesh for the optics, 79 bands, k·p interpolation between the k-points): 39 s on 4 vCPUs (Intel Xeon).", "r²SCAN single point with independent-particle optics (8 atoms, 100 k-points, 1 k-point for the optics, 24 empty bands): 7 s on 4 vCPUs (Intel Xeon).", "Together these used 6.5 vCPU-minutes."]}}